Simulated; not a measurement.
{"formula": "FeTi3Te6", "space_group": "R-3", "property": "magnetic ground state among collinear orders", "method": {"name": "r²SCAN", "program": "dft", "known_error": "On metals of V to Ni other than oxides and halides in our tests, it told rightly whether a magnet has a net moment or is an antiferromagnet in 82 of 96, made strong magnets' net moments 14% too large on average, and gave moments to 13 of 22 that have no magnetic order. Its competing phases and elements may have used any of our builds. Put on one zero, their energies agreed within 0.13 meV per atom in nine of ten, but about one magnetic run in fifty ended in another state."}, "notes": ["The moments are spins alone, and a site's is that within a sphere whose radius is about 0.4 of its atom's shortest bond.", "A label such as Ti1 counts that element's sites, in the structure's order.", "The values with spin–orbit coupling rest on a further run, with no atom moved and the spins started along c. All the others leave it out.", "Moments that are too large can reverse the polarisation's sign, as they do in iron.", "In our tests r²SCAN made most magnetic metals' net moments too large, a few by over half. A weak moment can be several times too large, and even a large one may not be real.", "r²SCAN puts the magnetic metals Cr, Fe and Co too low in energy beside many of their compounds, so this crystal's energy above the hull may be too high."], "caution": "Some of these results are doubtful; see the notes after them.", "values": {"magnetic_order": "ferrimagnetic", "kind_of_order_is_decided_in_this_method": true, "net_moment_μB_per_formula_unit": 1.97, "magnetisation_T": 0.091, "site_moments_μB": {"Fe": 3.28, "Ti1": -0.62, "Ti2": -0.54, "Te": 0.09}, "spin_polarisation_at_fermi_level_percent": -83, "with_spin_orbit": {"sizes_of_spin_moments_μB": {"Fe": 3.27, "Ti": 0.58}, "net_spin_moment_μB_per_formula_unit": 1.86}, "without_it_on_the_same_k_points": {"sizes_of_spin_moments_μB": {"Fe": 3.28, "Ti": 0.56}, "net_spin_moment_μB_per_formula_unit": 1.97}, "list_of_orders": [{"order": "parallel spins on Fe with Ti1 and Ti2 opposed", "energy_meV_per_magnetic_atom": 0}, {"order": "spins opposed in 1/3 of the Fe–Fe pairs at 6.79 Å and 1/6 at 7.46 Å (0.5 μB on only 5/6 of the Ti)", "energy_meV_per_magnetic_atom": 8.7}, {"order": "spins opposed in 2/3 of the Fe–Fe pairs at 6.79 Å and 1/3 at 7.46 Å (0.3 μB on only 2/3 of the Ti)", "energy_meV_per_magnetic_atom": 12.6}, {"order": "spins opposed in 2/3 of the Fe–Fe pairs at 6.79 Å and 2/3 at 7.46 Å (0.3 μB on Ti)", "energy_meV_per_magnetic_atom": 16.4}]}, "structure": {"cell": {"a": 6.788, "c": 19.05}, "sites": [["Fe", "3a", 0, 0, 0], ["Ti", "3b", 0, 0, 0.5], ["Ti", "6c", 0, 0, 0.1613], ["Te", "18f", 0.0022, 0.342, 0.9195]], "relaxed_in": "r²SCAN", "starting_structure": "a guess, made by putting other elements into a known structure and scaling its cell"}, "ground_state": {"method": "r²SCAN", "program": "dft", "energy_above_hull_meV_per_atom": 62}, "notes_on_the_results": {"notes": ["By their coarse meshes of k-points, the list's energies can be several meV off.", "The polarisation is averaged over about 0.1 eV, and is negative since it favours the minority spin.", "Spins are opposed in all of the Fe–Ti2 pairs at 3.07 Å and in none of the Ti1–Ti2 pairs at 3.92 Å.", "This is the lowest state found from nine collinear starts. The list's distances and energies, per Fe or Ti atom, are from rougher runs with fewer k-points, on the structure relaxed from parallel spins. With the two compared states relaxed and with the full k-points, the best other state of short period whose large spins aren't parallel (spins opposed in 2/3 of the pairs at 6.79 Å and 1/3 at 7.46 Å) lies 10.2 meV per Fe or Ti atom higher. An order that turns over less often, as with two layers up and two down, or unevenly, as with one spin in four, lies closer to parallel spins, at +6.2 meV per Fe or Ti atom with the full k-points, but isn't counted as the best other state. The list leaves out further states, from +30 up."]}}